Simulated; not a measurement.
{"film": "amorphous In–Sn–Zn oxide (In:Sn:Zn = 3:1:2)", "defect": "a proton", "series": "Protons in whole cells of amorphous oxides, from film to film", "method": "Plane-wave PAW DFT in our DFT code, at the one k-point (¼, ¼, ¼) and at the film's own fixed lattice. r²SCAN found the structures, with the middle of a smooth cutoff at 330 eV in the searches and then at 540 eV. HSE06, DD-PBE0 and HISS are single points at those structures, at 510 eV. DD-PBE0 has 1/ε∞ = 0.251 of exact exchange, by the film's calculated ε∞, and HISS is a double range-separated hybrid. An even number of electrons was relaxed without spin, and then tested for a lower magnetic state in r²SCAN, but not in the hybrids. \"HSE06, relaxed\" has each structure converged again in HSE06. The search alone was at the k-point (½, ½, ½). A site is named by the metals about its O in the perfect film. The proton was relaxed from three starts on every O, and from more on the lower ones, with no anneal of the film. The hydride was relaxed in holes throughout the cell, and again about the lowest. A minimum or a hop wasn't kept if its atoms that move over 0.5 Å are 20 or more, and form a chain across the cell, and so join their own images. A glass can relax for good when it's disturbed. So at low or limiting minima the defect was undone and the film relaxed, and any gain of over 0.05 eV was added back there, and at each minimum that is nearer to that film than to the first. That test can miss a gain, so a low site may still owe some of its depth to one. It can also find a gain that a form hadn't taken, which puts that form too high. H⁻ was also searched at a few single sites of the same cell, at (¼, ¼, ¼) and with its hops. The lowest of those forms count too where, after tests for a chain and for a gain, they lie clearly under the others in r²SCAN or in a hybrid's single point. At −1, H was also searched throughout the cell as a hydroxyl beside two electrons that metals trap, mostly by drawing two metals together as the O between them made way, or by making room for a lone pair on any Sn, Sb or Ge. That search was at (¼, ¼, ¼), and passed over any form whose undoing left the glass itself lower. Each such form has its own correction for images. It had no hops, so how fast it arises is unknown. Hops between those minima were then tried in rounds, the likeliest to carry the flow first, by nudged elastic bands or from guessed saddles, and each saddle was converged and relaxed down both sides. It gets the lesser of their gains, and lies no lower than either. A converged elastic band also joins its own ends, at its top, and a low one that failed to was run longer, with twice the images. A band can step over a narrow saddle or a gain, or pass through a minimum or a hop that spans the cell, and so may join its ends too low. The search paired only minima whose O lie within 3.5 Å in the perfect film, and tried at most two hops between two O. But the film can shift two O together, so a last stage also allowed pairs whose O lie further apart, and any hop that was guessed to be low. It tried those that were likely to lower the way across, in up to six rounds. The long-range barrier is the top of the lowest way that was found from a site to its own periodic image, over the cell's lowest site, without the zero-point energy. The diffusivity D is that of one defect in equilibrium on the whole periodic network, as the mean of three axes. The search aims at the lowest way in any direction, so D is often that of one channel, which repeats from cell to cell. Rates are from harmonic transition-state theory with quantum modes and no thermal expansion, times Skodje and Truhlar's tunnelling factor for a parabolic barrier. A prefactor is one saddle's rate divided by exp(−barrier/kT), so it includes the zero-point energy, which the barrier leaves out. Every method's rate has r²SCAN's prefactor, in which any other mode within 15 cm⁻¹ of zero counts as 15. The modes are the whole cell's, at the search's settings. A site's share of the time includes its vibrations' free energy, and a rate from the lowest site counts only for that site's share. Only the sites and saddles that matter most were converged at 540 eV, and have their own hybrids and modes. The rest keep the search's energies, moved as those moved on average, though a hybrid can reorder them by a few tenths of an eV. A step's free energy is never taken as lower than that of either end. Where unconverged minima more than halved D in that way, the weightiest were converged too. A missed hop would make D too low, and a missed deeper site too high. A real film also has rarer and deeper sites than one cell, and other defects that trap, so fewer defects should move more slowly there. A formation energy has the Fermi level at the same method's conduction edge, with the atoms at rest, counts O from ½O₂ and H from ½H₂, and has Kumagai and Oba's correction for a charge's images, as the mean over the cell's converged structures at that charge. The level is the Fermi level at which the lowest forms that were found at the two charges tie, wherever they lie in the cell. It's counted from that edge, so one in the gap is negative. D at the edge is for the Fermi level at the conduction edge, if the proton freely becomes the cell's lowest hydride or, where that was searched, its lowest hydroxyl beside two trapped electrons, which are assumed not to move. It counts H's own three modes in each. A hydride can in fact hop, which may raise it by several decades where the (+1/−1) level is in the gap, while a lower form at −1 would lower it. A metal counts as bonded to O and to H within 2.65 and 2.45 Å for In, 2.6 and 2.35 Å for Sn and 2.5 and 2.25 Å for Zn. A bond to O is broken or made if it passes that by 0.15 Å on both sides.", "film's_making": "The film is modelled by 6 cubic and periodic cells of 145 atoms, with no surface and no hydrogen of their own. They're fully oxidised (In at +3, Sn at +4, Zn at +2), so no cation dopes them, and they have no carriers. A learned potential cooled each from a melt, at 30 K/ps from 1,900 to 700 K, at no pressure. Its cations began mixed at random, and cells so small can't show whether they would separate. r²SCAN relaxed the cells to zero pressure, though a cube keeps a shear stress, mostly of 1 to 2 GPa, and aged them: it put a vacancy (neutral, and +2) or a proton at each O, or a hydride beside each metal atom, relaxed, undid that and relaxed again, and kept forms that were over 0.04 eV lower with no O–O or metal–metal bond. A wider search can still find lower ones. A sputtered or ALD film isn't made so, and its structure may differ.", "known_errors": "The following tests are of the same methods in amorphous In–Ga–Zn oxides, and not in this film. In six cells of different compositions, r²SCAN's search went on with more starts at every O and about 70% more hops, but within its limits on which minima it pairs. That moved the barrier by at most 0.04 eV (3%), and D at 300 °C by at most 0.4 of a decade. An anneal by a learned potential, of 32 ps at up to 900 K, then led to a deeper site in two, by 0.12 and 0.18 eV (9 and 15% of the barrier, and about a decade in D), or in all six, by up to 0.5, if changes that span the cell count. In 14 cells the lowest site and the two weightiest saddles were converged again in a cell eight times as large, in r²SCAN at the lower cutoff and with no new search. The heights of 27 saddles moved by 0.12 eV (root mean square; 9% of the mean barrier), and by up to 0.3, while 1 didn't converge. None of those cells was of lowered density. Some of a site's depth in a hybrid may be a gain of the film's that r²SCAN lacks. The remaining tests were of single hops in such films. At the full cutoff and with opposite finite differences, 12 hops' r²SCAN prefactors moved by 0.08 of a decade (root mean square; 20%), but the harmonic approximation itself wasn't tested. At the same structures, 31 r²SCAN barriers differed in VASP by 0.05 eV (root mean square; 6%). Against the RPA at the same structures, 36 barriers of defects with H were on average 12% lower in r²SCAN, and 7 to 8% in HSE06 and DD-PBE0, while HISS's scattered by 12%. For 24 of bare vacancies, the root mean square difference was 5% in HSE06 and DD-PBE0, 10% in r²SCAN and 14% in HISS.", "lab_check": "Nothing that this method gives for defects in this film has been checked against measurements. Against six measured amorphous oxides with Sn or Mg, HSE06's gaps were on average 31% too narrow, and HISS's and DD-PBE0's 12 and 15% off (root mean squares). What follows is of the same method in oxides of In, Ga and Zn alone. For H⁺ in crystalline In₂O₃, HSE06's diffusivity at 450 °C was 6 times the measured one, within our bar of 30 times, but its activation energy was 44% (0.21 eV) too high, which misses our bar of 25%. In amorphous InGaZnO₄, HSE06's diffusivity (a geometric mean of eight cells) was off from four measured ones by a factor of 12 (from the logarithms' root mean square), within the bar of 30, being about 12 times too low at 100 °C and 19 times too high at 400. Its activation energy was 54% (0.44 eV) over the slope through those four, which misses the bar of 25%, and the other methods' were 46 to 68% over. The search was widened after the first comparison, in which HSE06 had a factor of 14 and 61%. The four are from one study, by way of a later paper's figure, of films rich in H whose ratio we took to be 1:1:1, and don't lie on one line: deuterium's slope up to 200 °C is 0.89 eV, and H's from 300 °C is 1.29. In crystalline ZnO, where we set no bar as measured slopes disagree, HSE06's diffusivity at 300 °C was about 85 times two measured ones, which traps may lower. Models of films' anneals and transistors' drift that were built on like calculations have missed their tests against measurements.", "cell": {"name": "cell 4", "atoms": "In30 Sn10 Zn20 O85", "side_Å": 12.25, "film's_density_g/cm³": 6.55, "defects_per_cm³": "5e+20"}, "search": "387 relaxations and 371 tried hops (11 of them in the last stage) gave 288 minima and 280 saddles that were kept. Of those, 7 sites and 15 tops were converged at 540 eV and kept, which in r²SCAN at 300 °C have 89% of the defect's time and 62% of the resistance. The main ones are given.", "lowest_sites": [{"site": "O 65 (In3)", "hydrogen": [{"nearest_O_Å": 0.978, "next_O_Å": 2.09, "between_those_O_Å": 2.9, "nearest_O's_metals": "In at 2.16 Å (5 O), In at 2.36 Å (6 O)", "Bader_charge_e": 0.6}], "film's_change": {"furthest_move": "In by 0.74 Å", "move_over_0.5_Å": "2 In, 2 Zn and 1 O", "bonds_broken": "1 In–O and 1 Zn–O", "bonds_made": "1 In–O and 1 Zn–O"}, "over_the_lowest_eV": {"r²SCAN": 0.0, "HSE06": 0.03, "DD-PBE0": 0.03, "HISS": 0.06, "HSE06, relaxed": 0.04}, "share_of_the_defect's_time_in_r²SCAN": {"100 °C": "43%", "400 °C": "34%"}}, {"site": "O 126 (In2SnZn)", "hydrogen": [{"nearest_O_Å": 1.028, "next_O_Å": 1.42, "between_those_O_Å": 2.44, "nearest_O's_metals": "Zn at 2.05 Å (5 O), Sn at 2.14 Å (6 O), In at 2.27 Å (6 O)", "Bader_charge_e": 0.64}], "film's_change": {"furthest_move": "In by 0.84 Å", "move_over_0.5_Å": "3 In and 1 O", "bonds_broken": "2 In–O", "bonds_made": "1 In–O"}, "over_the_lowest_eV": {"r²SCAN": 0.02, "HSE06": 0.0, "DD-PBE0": 0.0, "HISS": 0.01, "HSE06, relaxed": 0.02}, "share_of_the_defect's_time_in_r²SCAN": {"100 °C": "10%", "400 °C": "6%"}}, {"site": "O 65 (In3)", "hydrogen": [{"nearest_O_Å": 0.977, "next_O_Å": 2.13, "between_those_O_Å": 2.93, "nearest_O's_metals": "In at 2.15 Å (5 O), In at 2.33 Å (6 O)", "Bader_charge_e": 0.6}], "film's_change": {"furthest_move": "In by 0.74 Å", "move_over_0.5_Å": "2 In", "bonds_broken": "2 In–O", "bonds_made": "1 In–O"}, "over_the_lowest_eV": {"r²SCAN": 0.02, "HSE06": 0.04, "DD-PBE0": 0.04, "HISS": 0.07, "HSE06, relaxed": 0.05}, "share_of_the_defect's_time_in_r²SCAN": {"100 °C": "29%", "400 °C": "31%"}}, {"site": "O 104 (In2Zn2)", "hydrogen": [{"nearest_O_Å": 0.975, "next_O_Å": 2.28, "between_those_O_Å": 3.02, "nearest_O's_metals": "Zn at 1.97 Å (4 O), In at 2.29 Å (6 O), In at 2.48 Å (6 O)", "Bader_charge_e": 0.59}], "film's_change": {"furthest_move": "Zn by 1.87 Å", "move_over_0.5_Å": "2 Zn and 1 O", "bonds_broken": "1 In–O and 5 Zn–O", "bonds_made": "1 In–O and 4 Zn–O"}, "over_the_lowest_eV": {"r²SCAN": 0.04, "HSE06": 0.0, "DD-PBE0": 0.0, "HISS": 0.0, "HSE06, relaxed": 0.0}, "share_of_the_defect's_time_in_r²SCAN": {"100 °C": "0%", "400 °C": "0%"}}], "lowest_way_across_in_r²SCAN": {"steps": 29, "sites": "O 120 (InZn3), O 133 (In3Sn), O 130 (In2SnZn), O 126 (In2SnZn), O 101 (In3), O 68 (In3Zn), O 110 (In4), O 89 (In2Sn), O 86 (In3Zn), O 81 (In2Zn2), O 79 (InSnZn), O 106 (In2Zn2), O 60 (InZn3), O 128 (InZn3), O 120 (InZn3)"}, "limiting_steps": [{"step": "the proton turns on its O", "top": "a saddle", "sites": ["InZn3"], "H_moves_Å": 2.38, "film's_change": {"furthest_move": "O by 0.53 Å", "move_over_0.5_Å": "1 O", "bonds_broken": "1 Zn–O"}, "hydrogen": [{"nearest_O_Å": 0.963, "next_O_Å": 2.35, "between_those_O_Å": 3.15, "nearest_O's_metals": "Zn at 1.93 Å (4 O), In at 2.05 Å (4 O)", "Bader_charge_e": 0.54}], "atoms_within_3.5_Å_of_the_moving_H_xyz": "H 0.00 0.00 0.00; O 0.39 0.76 -0.44; Zn -1.39 -0.49 1.47; O 0.52 -1.56 1.68; In 2.25 -0.01 -0.83; Zn 0.27 2.45 0.47; O -2.07 -1.51 -0.06; O 1.42 -1.95 -1.04; O -2.27 1.36 1.02; Sn -0.81 -2.16 -1.75; O -0.69 -0.50 -2.91; O 0.26 1.91 2.42; Zn -2.66 1.90 -0.76; O -0.79 3.21 -1.01; Zn 2.27 -0.95 2.49", "imaginary_wavenumber_cm⁻¹": 384, "over_the_lowest_site_eV": {"r²SCAN": 1.15, "HSE06": 1.24, "DD-PBE0": 1.24, "HISS": 1.33, "HSE06, relaxed": 1.24}, "prefactor_from_r²SCAN's_lowest_site_THz": {"100 °C": 50.0, "200 °C": 47.0, "300 °C": 46.0, "400 °C": 45.0}, "share_of_the_network's_resistance_in_r²SCAN": {"100 °C": "20%", "400 °C": "3%"}}, {"step": "the proton turns on its O", "top": "a saddle", "sites": ["In2SnZn"], "H_moves_Å": 2.58, "film's_change": {"furthest_move": "O by 0.62 Å", "move_over_0.5_Å": "1 O"}, "hydrogen": [{"nearest_O_Å": 0.966, "next_O_Å": 2.58, "between_those_O_Å": 2.96, "nearest_O's_metals": "Sn at 2.10 Å (6 O), In at 2.17 Å (6 O)", "Bader_charge_e": 0.53}], "atoms_within_3.5_Å_of_the_moving_H_xyz": "H 0.00 0.00 0.00; O 0.01 -0.92 -0.28; Zn -1.23 1.30 1.29; Sn 2.06 -1.05 -0.73; O 2.20 0.95 -0.96; In -2.07 -1.42 -0.68; O 2.19 -0.57 1.28; O -2.55 0.42 0.28; O 0.41 1.92 1.79; In 2.44 1.60 1.17; O -1.15 -1.50 2.53; O -2.04 0.08 -2.47; In 0.94 -1.54 2.65; In -1.52 2.10 -2.20; O -0.15 3.24 -1.13; O 1.68 -1.51 -2.59", "imaginary_wavenumber_cm⁻¹": 158, "over_the_lowest_site_eV": {"r²SCAN": 1.06, "HSE06": 1.16, "DD-PBE0": 1.16, "HISS": 1.22, "HSE06, relaxed": 1.17}, "prefactor_from_r²SCAN's_lowest_site_THz": {"100 °C": 8.7, "200 °C": 8.4, "300 °C": 8.3, "400 °C": 8.3}, "share_of_the_network's_resistance_in_r²SCAN": {"100 °C": "15%", "400 °C": "8%"}}, {"step": "the proton turns on its O", "top": "a saddle", "sites": ["In2Sn"], "H_moves_Å": 2.26, "film's_change": {"furthest_move": "O by 0.32 Å"}, "hydrogen": [{"nearest_O_Å": 0.967, "next_O_Å": 2.04, "between_those_O_Å": 3.0, "nearest_O's_metals": "In at 2.12 Å (6 O), In at 2.12 Å (6 O)", "Bader_charge_e": 0.55}], "atoms_within_3.5_Å_of_the_moving_H_xyz": "H 0.00 0.00 0.00; O -0.82 0.12 -0.49; O 1.73 -0.03 1.07; Sn 0.94 1.81 1.00; In -1.26 -1.95 -0.35; O 1.54 1.61 -0.97; O 1.02 -1.79 -1.36; O -0.35 0.92 2.30; Sn 2.49 -0.31 -0.88; O -0.39 -2.03 1.76; In -1.91 1.94 -0.41; Sn 0.51 -0.75 3.02; O -0.47 3.13 0.62", "imaginary_wavenumber_cm⁻¹": 192, "over_the_lowest_site_eV": {"r²SCAN": 1.1, "HSE06": 1.14, "DD-PBE0": 1.14, "HISS": 1.15, "HSE06, relaxed": 1.15}, "prefactor_from_r²SCAN's_lowest_site_THz": {"100 °C": 2.8, "200 °C": 3.1, "300 °C": 3.2, "400 °C": 3.3}, "share_of_the_network's_resistance_in_r²SCAN": {"100 °C": "9%", "400 °C": "14%"}}, {"step": "the proton moves to another O, with its O–H bond whole at the top", "top": "a saddle", "sites": ["InSnZn", "In3"], "H_moves_Å": 2.71, "film's_change": {"furthest_move": "O by 0.93 Å", "move_over_0.5_Å": "1 O", "bonds_made": "1 Sn–O"}, "hydrogen": [{"nearest_O_Å": 0.973, "next_O_Å": 2.0, "between_those_O_Å": 2.65, "nearest_O's_metals": "Sn at 2.04 Å (5 O), Zn at 2.13 Å (4 O), In at 2.40 Å (6 O)", "Bader_charge_e": 0.58}], "atoms_within_3.5_Å_of_the_moving_H_xyz": "H 0.00 0.00 0.00; O 0.93 -0.05 0.29; O -0.71 -1.07 -1.53; In 0.29 -2.34 -0.02; In -1.56 0.83 -1.66; O -1.60 -1.64 0.92; Zn 1.74 1.61 -0.77; Sn 1.15 0.41 2.27; O 0.46 1.43 -2.24; O -2.31 1.37 0.31; O -0.62 0.58 3.06; In -2.46 -0.11 2.24; O 1.85 2.21 1.79", "imaginary_wavenumber_cm⁻¹": 101, "over_the_lowest_site_eV": {"r²SCAN": 1.08, "HSE06": 1.13, "DD-PBE0": 1.13, "HISS": 1.18, "HSE06, relaxed": 1.13}, "prefactor_from_r²SCAN's_lowest_site_THz": {"100 °C": 1.3, "200 °C": 1.3, "300 °C": 1.3, "400 °C": 1.3}, "share_of_the_network's_resistance_in_r²SCAN": {"100 °C": "6%", "400 °C": "7%"}, "sets_the_barrier_in": ["HSE06", "DD-PBE0"]}, {"step": "the proton turns on its O", "top": "a saddle", "sites": ["InZn3"], "H_moves_Å": 1.62, "film's_change": {"furthest_move": "Zn by 1.33 Å", "move_over_0.5_Å": "1 Zn and 1 O", "bonds_broken": "1 In–O and 2 Zn–O", "bonds_made": "2 Zn–O"}, "hydrogen": [{"nearest_O_Å": 0.965, "next_O_Å": 2.17, "between_those_O_Å": 2.82, "nearest_O's_metals": "Zn at 1.97 Å (4 O), Zn at 2.00 Å (4 O), In at 2.12 Å (6 O)", "Bader_charge_e": 0.58}], "atoms_within_3.5_Å_of_the_moving_H_xyz": "H 0.00 0.00 0.00; O 0.68 -0.64 0.25; Zn -1.56 1.18 -0.56; O -1.45 0.82 1.39; O 0.05 1.71 -1.54; Zn 0.14 -1.31 2.03; Zn 2.34 0.21 0.95; In 1.25 -2.31 -0.92; O -2.23 -0.27 -1.74; O 1.17 0.40 2.62; O 1.32 -0.77 -2.63; O -0.60 -2.48 -2.01; In 1.81 1.29 -2.42; O -1.54 -2.86 0.67; In -0.09 2.06 2.66; O 0.11 3.27 0.82; O 3.02 -1.60 0.08", "imaginary_wavenumber_cm⁻¹": 220, "over_the_lowest_site_eV": {"r²SCAN": 1.06, "HSE06": 1.12, "DD-PBE0": 1.11, "HISS": 1.07, "HSE06, relaxed": 1.14}, "prefactor_from_r²SCAN's_lowest_site_THz": {"100 °C": 0.8, "200 °C": 0.84, "300 °C": 0.86, "400 °C": 0.88}, "share_of_the_network's_resistance_in_r²SCAN": {"100 °C": "6%", "400 °C": "2%"}, "sets_the_barrier_in": ["r²SCAN", "HSE06, relaxed"]}, {"step": "the proton moves to another O", "top": "a saddle", "sites": ["In2SnZn", "In2SnZn"], "H_moves_Å": 1.29, "film's_change": {"furthest_move": "O by 0.87 Å", "move_over_0.5_Å": "2 O and 2 In", "bonds_broken": "2 In–O", "bonds_made": "3 In–O, 1 Sn–O and 1 Zn–O"}, "hydrogen": [{"nearest_O_Å": 1.19, "next_O_Å": 1.23, "between_those_O_Å": 2.31, "nearest_O's_metals": "Sn at 2.04 Å (5 O), In at 2.15 Å (5 O), In at 2.25 Å (5 O)", "Bader_charge_e": 0.59}], "atoms_within_3.5_Å_of_the_moving_H_xyz": "H 0.00 0.00 0.00; O -1.06 -0.49 -0.24; O 0.86 0.18 0.86; Sn -0.69 -1.07 1.68; Zn 2.06 -0.95 -0.13; O -0.52 1.76 -1.47; In 1.31 2.12 -0.41; O 2.05 0.40 -1.55; In -2.30 1.37 -0.40; O -1.40 1.95 1.45; In -2.04 -1.85 -1.60; In 0.68 0.23 -3.10; O 1.50 -2.83 -0.05; O -2.01 -2.45 1.06; O 0.78 -2.01 2.70", "imaginary_wavenumber_cm⁻¹": 1001, "over_the_lowest_site_eV": {"r²SCAN": 1.2, "HSE06": 1.18, "DD-PBE0": 1.18, "HISS": 1.14, "HSE06, relaxed": 1.19}, "prefactor_from_r²SCAN's_lowest_site_THz": {"100 °C": 51.0, "200 °C": 26.0, "300 °C": 17.0, "400 °C": 13.0}, "share_of_the_network's_resistance_in_r²SCAN": {"100 °C": "1%", "400 °C": "2%"}, "sets_the_barrier_in": ["HISS"]}], "long-range_barrier_eV": {"r²SCAN": 1.06, "HSE06": 1.13, "DD-PBE0": 1.13, "HISS": 1.14, "HSE06, relaxed": 1.14}, "its_range_across_methods": {"eV": 0.08, "percent_of_their_mean": 7}, "that_barrier_plus_the_lowest_site's_formation_energy_eV": {"r²SCAN": -0.22, "HSE06": -0.08, "DD-PBE0": 0.23, "HISS": 0.25, "HSE06, relaxed": -0.03}, "level_(+1/−1)_between_the_lowest_forms,_with_H⁻_alone_at_−1,_from_the_conduction_edge_eV": {"r²SCAN": 1.22, "HSE06": 1.15, "DD-PBE0": 0.84, "HISS": 0.76, "HSE06, relaxed": 1.11}, "that_level_with_the_lower_of_H⁻_and_a_hydroxyl_beside_two_trapped_electrons_eV": {"r²SCAN": 0.72, "HSE06": 0.58, "DD-PBE0": 0.27, "HISS": 0.27, "HSE06, relaxed": 0.53}, "methods_agree_on_that_one's_sign": true, "note_on_it": "In r²SCAN it rests on a shallow trap, whose electrons the band may take in a larger cell.", "diffusivity": {"100 °C": {"log10_of_D_in_cm²/s": {"r²SCAN": -16.2, "HSE06": -16.6, "DD-PBE0": -16.6, "HISS": -16.8, "HSE06, relaxed": -16.5}, "range_in_decades": 0.6, "log10_of_D_at_the_edge": "the same", "proton's_over_deuteron's_in_r²SCAN": 1.4}, "200 °C": {"log10_of_D_in_cm²/s": {"r²SCAN": -13.2, "HSE06": -13.5, "DD-PBE0": -13.5, "HISS": -13.7, "HSE06, relaxed": -13.4}, "range_in_decades": 0.5, "log10_of_D_at_the_edge": "the same", "proton's_over_deuteron's_in_r²SCAN": 1.4}, "300 °C": {"log10_of_D_in_cm²/s": {"r²SCAN": -11.3, "HSE06": -11.5, "DD-PBE0": -11.5, "HISS": -11.6, "HSE06, relaxed": -11.4}, "range_in_decades": 0.3, "log10_of_D_at_the_edge": "the same", "proton's_over_deuteron's_in_r²SCAN": 1.3}, "400 °C": {"log10_of_D_in_cm²/s": {"r²SCAN": -10.0, "HSE06": -10.1, "DD-PBE0": -10.1, "HISS": -10.2, "HSE06, relaxed": -10.0}, "range_in_decades": 0.2, "log10_of_D_at_the_edge": "the same", "proton's_over_deuteron's_in_r²SCAN": 1.3}}, "Arrhenius_fit_of_D": {"activation_energy_eV": {"r²SCAN": 1.03, "HSE06": 1.08, "DD-PBE0": 1.07, "HISS": 1.09, "HSE06, relaxed": 1.07}, "log10_of_D0_in_cm²/s": {"r²SCAN": -2.2, "HSE06": -2.1, "DD-PBE0": -2.1, "HISS": -2.0, "HSE06, relaxed": -2.0}}, "notes": ["The defect was undone at 58 minima of charge +1, and the film gained under 0.05 eV at each.", "At 1 of the sites and tops that matter the run at the full cutoff failed or moved away, so the search's energy stands in."], "run_times": ["rough r²SCAN relaxations of a search, in our DFT code, 64 runs (145 atoms): 34 to 177 s each on 4 vCPUs (AMD EPYC, Intel Xeon).", "rough r²SCAN searches for saddles, from guesses or nudged elastic bands, with their descents, in our DFT code, 366 runs (146 atoms): 80 to 2,560 s each on 4 vCPUs (AMD EPYC, Intel Xeon).", "rough r²SCAN nudged elastic bands with twice the images, and their saddles and descents, in our DFT code (146 atoms): 632 s on 8 vCPUs (AMD EPYC).", "r²SCAN relaxation and single point, in our DFT code, 7 runs (146 atoms): 321 to 826 s each on 8 vCPUs (Intel Xeon).", "single points in HSE06, DD-PBE0, HISS, with the search for lower states, in our DFT code, 22 runs (146 atoms): 35 to 45 s each on one H100.", "HSE06 relaxation and single point, in our DFT code, 7 runs (146 atoms): 20 to 23 s each on one H100.", "the whole cell's rough r²SCAN force constants, by finite differences, in our DFT code, 23 runs (146 atoms): 99 to 141 s each on one H100.", "r²SCAN saddle search and single point, in our DFT code, 15 runs (146 atoms): 168 to 841 s each on 8 vCPUs (AMD EPYC, Intel Xeon).", "HSE06 saddle search and single point, in our DFT code, 15 runs (146 atoms): 25 to 54 s each on one H100.", "the molecule H₂ in each method, in our DFT code (2 atoms): 128 s on 8 vCPUs (AMD EPYC)."]}